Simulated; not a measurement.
{"material": "amorphous SiO₂/largely crystalline HfO₂ with an oxide layer of 50% La and 50% Mo", "family": "dipole layers between amorphous silica and largely crystalline hafnia", "design": {"dopant": "La", "codopant": "Mo", "share": 50}, "added_cations_1e14_per_cm2": {"La": 3.63, "Mo": 3.63}, "method": "Learned potentials made this structure. NEP89 quenched the two films, and PET-MAD relaxed them, and then, with every mass set to 25 u, melted the middle of the stack at 5000 K, held it at 3200 K for 4.5 ps, cooled it to 1400 K in 9 ps and then to 100 K, and relaxed it. r²SCAN at 500 eV (PAW, Γ point, dipole correction) then relaxed it for up to 12 steps, towards 0.12 eV/Å. Atoms tagged 0 stayed where the potentials put them, and those tagged 2 moved as one body. The undoped stacks' and crystalline oxides' values were calculated beforehand in the DFT code, with the same PAW files. A threshold shift is the vacuum step of a blank, which is the same stack with a layer of HfO₂, less this stack's.", "check_against_measurements": "This method missed its check: for six elements, differences between mean shifts were 0.32 V off, where 0.25 was allowed and predicting no change gives 0.44. That supports a large change's direction, and not its size. The other quantities are unchecked. No measured shift was compared for Mo.", "limits": "There is no silicon channel, gate metal or fixed charge, and the layer was put at the interface by hand. The potentials have no explicit long-range electrostatics. PET-MAD's energies favour large dipoles more than r²SCAN's do, so it probably exaggerates differences between layers. The slab's free faces can set its gap. The melt's height is fixed by an assumed volume for each oxide, which the added thickness mostly repeats.", "note": "This is one small glass. Its step scatters from glass to glass by 0.6 to 1.2 V, depending on the layer, so only the mean of many is a prediction. A state's shares are as the DFT code divides it among the atoms, and another division would give other shares.", "zero_of_the_shifts": "The blank only adds HfO₂ to HfO₂, which should shift nothing, yet its vacuum step lies 0.26 ± 0.05 V from that of the stack with no layer, for an unknown cause. So the zero of these shifts is unsure by about that much, and those from the blank were mostly more negative than the measured ones.", "threshold_shift_of_all_cells_V": {"mean": -0.446, "standard_error": 0.066, "cells": 127, "mean_from_the_stack_with_no_layer": -0.179}, "r2SCAN": {"vacuum_step_hafnia_less_silica_eV": -0.66, "slab_gap_eV": 1.721, "highest_filled_state_shares": {"Si": 0.0, "O": 0.95, "Hf": 0.02, "La": 0.02, "Mo": 0.01}, "lowest_empty_state_shares": {"Si": 0.03, "O": 0.38, "Hf": 0.0, "La": 0.0, "Mo": 0.59}, "threshold_shift_V": -1.193, "largest_force_left_eV_per_angstrom": 0.887, "dopants": {"La": {"effective_coordination_number": 5.53, "oxygen_bond_angstrom": 2.463, "share_of_its_oxygens_on_Si": 0.68, "share_of_its_oxygens_on_Hf": 0.27}, "Mo": {"effective_coordination_number": 3.89, "oxygen_bond_angstrom": 1.789, "share_of_its_oxygens_on_Si": 0.41, "share_of_its_oxygens_on_Hf": 0.24}}, "Si_O_Si_bridges": 36, "oxygens_on_one_Si": 23, "O_O_bonds": 0}, "structure_from_the_learned_potentials": {"cell_angstrom": [10.5, 10.5, 30.0], "elements": "Si Si Si O O O O O Si O O O O O O O O O Si O Si O O O Si O O O O O Si O Si O O Si Si O Si Si Si O O O Si O O O Si O O Si O Si Si O O O O O O O O Si O O O Si Si O Si Si Hf O O Hf Hf O Hf O O O O O O Hf O Hf O Hf Hf O O Hf Hf O O O O Hf O O Hf O O O O Hf Hf Hf O Hf O O O O O Hf O O O O O Hf O Hf Hf O Hf O O O Hf O Hf O O O O O Hf O O O O O La O O O O O O La Mo Mo La O O O O O O O Mo O Mo La O O", "tags": "10100011001001011011010010101011010110001111011001101101000110010101100012212221222112122222121212221112112111221111212111212122111122222121112111111111111111111111111111", "positions_angstrom": [[5.974, 0.262, 11.707], [5.356, 6.507, 5.798], [5.485, 1.666, 9.133], [4.18, 5.397, 5.637], [1.628, 4.806, 5.565], [1.114, 8.47, 7.732], [4.705, 2.668, 10.159], [7.517, 7.303, 11.103], [8.049, 5.33, 6.01], [6.78, 2.412, 8.463], [2.7, 5.669, 12.916], [6.089, 2.103, 5.946], [2.906, 4.525, 7.861], [1.465, 3.948, 15.775], [0.042, 10.028, 5.933], [0.506, 1.865, 12.522], [7.342, 0.91, 12.193], [6.75, 5.894, 5.204], [3.352, 5.498, 9.056], [10.208, 2.259, 17.29], [1.043, 8.726, 6.14], [5.447, 7.973, 9.727], [2.514, 9.02, 5.58], [9.442, 9.755, 8.266], [0.492, 1.772, 9.404], [4.476, 9.098, 7.484], [4.627, 0.723, 12.504], [7.927, 3.803, 6.518], [2.011, 7.58, 11.321], [8.487, 1.21, 6.715], [1.843, 6.0, 11.594], [4.532, 4.151, 12.179], [0.017, 8.71, 8.89], [5.04, 6.74, 12.148], [3.513, 2.834, 5.924], [4.332, 5.534, 13.056], [10.421, 1.137, 13.834], [0.571, 7.324, 5.479], [4.574, 1.642, 6.297], [4.758, 7.742, 8.318], [5.347, 4.06, 10.746], [1.168, 1.163, 14.958], [5.847, 0.406, 10.062], [4.321, 2.913, 15.29], [0.358, 5.767, 5.918], [9.65, 2.208, 10.03], [0.632, 9.479, 10.176], [5.62, 6.753, 7.38], [9.351, 6.058, 8.444], [2.355, 5.201, 10.282], [8.995, 5.273, 9.84], [4.083, 9.208, 5.903], [4.837, 5.187, 9.663], [1.037, 8.853, 11.658], [9.804, 0.37, 7.137], [9.741, 7.396, 9.311], [4.896, 7.964, 5.179], [0.142, 5.61, 7.539], [4.504, 1.344, 7.902], [1.93, 1.85, 9.979], [5.822, 9.133, 11.972], [0.369, 1.413, 7.842], [4.37, 0.25, 5.479], [5.958, 7.72, 11.225], [9.456, 5.36, 5.183], [10.087, 7.993, 12.018], [3.315, 7.041, 8.484], [2.818, 7.813, 20.256], [5.404, 1.852, 15.813], [8.207, 6.273, 7.33], [3.06, 4.377, 6.238], [7.349, 2.369, 6.926], [6.468, 2.322, 19.211], [9.827, 5.181, 24.765], [6.33, 7.988, 24.82], [4.632, 10.076, 20.746], [1.081, 9.139, 24.389], [9.829, 10.431, 24.766], [8.078, 3.889, 24.394], [2.632, 2.099, 17.396], [1.079, 7.669, 22.999], [1.077, 5.145, 22.807], [2.828, 5.182, 24.761], [6.747, 9.528, 14.367], [9.794, 0.953, 21.174], [2.829, 1.306, 23.291], [6.658, 1.709, 14.783], [8.081, 9.138, 24.394], [6.326, 2.739, 24.821], [6.328, 1.302, 23.296], [1.078, 3.889, 24.389], [8.076, 2.418, 23.007], [6.239, 1.008, 21.065], [2.83, 6.556, 23.291], [8.105, 4.926, 20.649], [4.587, 10.395, 22.808], [1.371, 8.193, 19.644], [2.83, 7.992, 24.816], [4.584, 5.146, 22.809], [4.579, 3.889, 24.391], [2.85, 3.8, 20.935], [2.846, 9.039, 21.329], [0.922, 10.0, 20.728], [8.08, 7.668, 23.005], [4.149, 8.256, 19.408], [4.534, 3.181, 19.223], [8.078, 5.142, 22.811], [4.523, 9.506, 17.38], [6.205, 7.311, 19.269], [2.802, 2.155, 19.557], [4.582, 7.67, 23.003], [9.827, 1.303, 23.294], [9.588, 9.011, 20.281], [1.05, 0.757, 19.292], [0.327, 5.51, 11.734], [6.292, 6.249, 21.144], [8.078, 10.393, 22.811], [8.009, 10.221, 20.722], [6.328, 5.179, 24.768], [8.338, 0.049, 16.296], [8.149, 3.496, 19.063], [8.535, 5.559, 12.735], [1.077, 10.395, 22.807], [9.812, 2.227, 19.437], [9.832, 7.991, 24.817], [10.008, 7.242, 19.16], [4.583, 9.139, 24.392], [1.077, 2.418, 23.0], [1.008, 4.752, 20.678], [6.407, 3.722, 20.824], [8.077, 0.936, 19.168], [9.826, 6.278, 21.147], [6.33, 6.553, 23.295], [4.58, 2.42, 23.002], [9.828, 6.554, 23.293], [6.329, 10.429, 24.77], [2.83, 10.432, 24.76], [9.767, 3.681, 20.95], [2.827, 2.742, 24.815], [9.154, 2.065, 14.268], [4.668, 4.746, 20.618], [2.932, 1.005, 21.188], [9.829, 2.741, 24.818], [2.892, 6.366, 20.983], [6.417, 8.956, 20.595], [6.228, 8.623, 17.818], [8.601, 2.862, 11.988], [9.613, 10.222, 13.795], [4.758, 5.622, 14.558], [1.098, 3.231, 19.292], [0.017, 7.857, 17.236], [4.401, 0.493, 19.0], [6.876, 4.004, 11.024], [4.048, 9.204, 13.997], [1.212, 2.367, 16.389], [1.707, 7.983, 16.547], [2.767, 1.982, 12.091], [0.683, 5.734, 19.022], [4.698, 0.351, 15.892], [2.409, 6.416, 16.943], [2.402, 9.397, 17.426], [4.115, 8.218, 15.931], [8.08, 6.454, 19.142], [6.022, 2.312, 17.252], [9.16, 6.458, 11.452], [1.674, 8.272, 14.832], [7.916, 0.282, 14.687], [4.079, 4.768, 16.577], [5.022, 5.736, 18.839], [1.874, 9.902, 12.507]]}, "structure_after_r2SCAN": {"cell_angstrom": [10.5, 10.5, 30.0], "elements": "Si Si Si O O O O O Si O O O O O O O O O Si O Si O O O Si O O O O O Si O Si O O Si Si O Si Si Si O O O Si O O O Si O O Si O Si Si O O O O O O O O Si O O O Si Si O Si Si Hf O O Hf Hf O Hf O O O O O O Hf O Hf O Hf Hf O O Hf Hf O O O O Hf O O Hf O O O O Hf Hf Hf O Hf O O O O O Hf O O O O O Hf O Hf Hf O Hf O O O Hf O Hf O O O O O Hf O O O O O La O O O O O O La Mo Mo La O O O O O O O Mo O Mo La O O", "tags": "10100011001001011011010010101011010110001111011001101101000110010101100012212221222112122222121212221112112111221111212111212122111122222121112111111111111111111111111111", "positions_angstrom": [[5.776, 0.234, 11.624], [5.356, 6.507, 5.798], [5.483, 1.669, 9.122], [4.18, 5.397, 5.637], [1.628, 4.806, 5.565], [1.114, 8.47, 7.732], [4.724, 2.651, 10.15], [7.48, 7.237, 11.051], [8.049, 5.33, 6.01], [6.78, 2.412, 8.463], [2.698, 5.592, 12.941], [6.089, 2.103, 5.946], [2.906, 4.525, 7.861], [0.171, 4.03, 14.867], [0.042, 10.028, 5.933], [0.006, 1.579, 12.412], [7.03, 0.982, 12.252], [6.75, 5.894, 5.204], [3.305, 5.514, 9.059], [9.083, 2.697, 16.915], [1.043, 8.726, 6.14], [5.401, 7.951, 9.743], [2.514, 9.02, 5.58], [9.442, 9.755, 8.266], [0.397, 1.957, 9.37], [4.476, 9.098, 7.484], [4.322, 0.552, 12.275], [7.927, 3.803, 6.518], [2.013, 7.637, 11.593], [8.487, 1.21, 6.715], [1.824, 6.027, 11.661], [4.565, 4.134, 12.176], [0.017, 8.71, 8.89], [5.002, 6.753, 12.205], [3.513, 2.834, 5.924], [4.337, 5.464, 13.079], [9.896, 0.93, 13.755], [0.571, 7.324, 5.479], [4.574, 1.642, 6.297], [4.758, 7.742, 8.318], [5.305, 4.054, 10.722], [0.557, 1.12, 14.924], [5.83, 0.362, 9.989], [3.467, 2.814, 14.533], [0.358, 5.767, 5.918], [9.479, 2.325, 9.878], [0.674, 9.398, 10.188], [5.62, 6.753, 7.38], [9.351, 6.058, 8.444], [2.263, 5.348, 10.265], [9.025, 5.255, 9.836], [4.083, 9.208, 5.903], [4.764, 5.188, 9.678], [0.895, 8.841, 11.724], [9.804, 0.37, 7.137], [9.721, 7.402, 9.283], [4.896, 7.964, 5.179], [0.142, 5.61, 7.539], [4.504, 1.344, 7.902], [1.738, 2.106, 10.141], [5.848, 9.112, 11.926], [0.369, 1.413, 7.842], [4.37, 0.25, 5.479], [5.945, 7.68, 11.224], [9.456, 5.36, 5.183], [9.96, 8.002, 11.978], [3.315, 7.041, 8.484], [1.698, 8.05, 19.845], [4.538, 1.905, 15.34], [8.207, 6.273, 7.33], [3.06, 4.377, 6.238], [7.349, 2.369, 6.926], [5.288, 2.539, 18.828], [8.699, 5.419, 24.324], [5.202, 8.226, 24.38], [3.497, 10.336, 20.307], [-0.047, 9.377, 23.948], [8.701, 10.669, 24.325], [6.95, 4.126, 23.953], [1.454, 2.822, 16.92], [-0.049, 7.907, 22.558], [-0.051, 5.383, 22.366], [1.7, 5.419, 24.32], [6.166, 9.512, 14.418], [8.683, 1.172, 20.699], [1.701, 1.543, 22.85], [6.01, 1.704, 14.664], [6.953, 9.376, 23.953], [5.198, 2.976, 24.38], [5.2, 1.54, 22.855], [-0.05, 4.127, 23.948], [6.948, 2.656, 22.566], [5.099, 1.255, 20.627], [1.702, 6.793, 22.85], [6.955, 5.169, 20.22], [3.459, 10.632, 22.367], [0.241, 8.377, 19.235], [1.702, 8.229, 24.375], [3.456, 5.383, 22.368], [3.451, 4.127, 23.95], [1.735, 4.044, 20.479], [1.713, 9.3, 20.886], [-0.21, 10.237, 20.242], [6.952, 7.906, 22.564], [3.038, 8.489, 19.006], [3.404, 3.473, 18.749], [6.95, 5.38, 22.37], [3.403, 9.65, 16.965], [5.134, 7.564, 18.863], [1.656, 2.406, 19.09], [3.454, 7.907, 22.562], [8.699, 1.541, 22.853], [8.45, 9.244, 19.761], [0.031, 0.919, 18.774], [0.304, 5.554, 11.786], [5.168, 6.484, 20.722], [6.95, 10.631, 22.37], [6.898, 10.431, 20.277], [5.2, 5.417, 24.327], [7.787, 0.138, 16.247], [6.95, 3.732, 18.626], [8.472, 5.522, 12.742], [-0.051, 10.632, 22.366], [8.601, 2.492, 18.979], [8.704, 8.228, 24.376], [8.923, 7.435, 18.665], [3.455, 9.377, 23.951], [-0.051, 2.656, 22.559], [-0.156, 4.95, 20.293], [5.25, 3.94, 20.414], [6.898, 1.172, 18.74], [8.696, 6.499, 20.713], [5.202, 6.79, 22.854], [3.452, 2.658, 22.561], [8.7, 6.792, 22.852], [5.201, 10.667, 24.329], [1.702, 10.67, 24.319], [8.559, 3.906, 20.531], [1.699, 2.979, 24.374], [8.769, 2.012, 14.283], [3.524, 5.014, 20.195], [1.845, 1.272, 20.735], [8.701, 2.978, 24.377], [1.803, 6.61, 20.569], [5.291, 9.198, 20.204], [5.166, 8.911, 17.462], [8.422, 2.872, 11.911], [8.979, 10.106, 13.774], [4.705, 5.544, 14.601], [-0.091, 3.365, 19.029], [-0.964, 7.8, 16.745], [3.303, 0.744, 18.53], [6.847, 4.116, 10.917], [3.789, 8.933, 13.618], [0.013, 2.689, 15.879], [0.753, 7.859, 16.094], [2.417, 1.86, 12.445], [-0.441, 5.889, 18.615], [3.858, 0.399, 15.477], [1.504, 6.323, 16.576], [1.351, 9.357, 16.93], [3.193, 8.225, 15.576], [6.975, 6.681, 18.71], [4.808, 2.623, 16.788], [9.114, 6.403, 11.456], [0.687, 7.955, 14.392], [7.312, 0.304, 14.643], [3.312, 4.76, 16.34], [3.963, 5.983, 18.415], [1.628, 9.936, 12.625]]}, "run_times": ["melt and quench of 2 cells with the learned potential PET-MAD, 64 runs (170 atoms): 2,538 to 6,444 s each on 4 vCPUs (AMD EPYC, Intel Xeon).", "r²SCAN relaxation, 128 runs (170 atoms): 143 to 1,009 s each on 16 vCPUs (AMD EPYC, Intel Xeon).", "HSE06 single point, 4 runs (170 atoms): 505 to 1,265 s each on 16 vCPUs (AMD EPYC, Intel Xeon)."]}